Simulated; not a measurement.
{"formula": "HfSi2", "space_group": "Cmcm", "property": "dilute substitutional solute", "of": {"solute": "Cr"}, "method": {"name": "r²SCAN supercell, relaxed in a fixed cell and corrected for its strain", "program": "dft", "known_error": "In pure non-magnetic metals, plain r²SCAN missed 22 measured heats of solution by 0.13 eV on average and up to 0.5, 32 changes of volume by 0.6 Å³ and up to 3.8, with transition metals' the worst, and 18 bindings with a vacancy by 0.07 eV and up to 0.2, and all three heats at saturation were 0.3 to 0.7 eV too high; no compound was checked."}, "notes": ["One atom of Cr took the place of one of Hf or Si in a supercell of 54 atoms that repeats every 9.8 Å, and the atoms were relaxed in the fixed cell. Each of three unlike sites was calculated.", "An element's sites are numbered in the order in which the structure lists them.", "The values leave out spin–orbit coupling."], "structure": {"cell": {"a": 3.655, "b": 14.587, "c": 3.642}, "sites": [["Hf", "4c", 0, 0.1058, 0.25], ["Si", "4c", 0, 0.4468, 0.25], ["Si", "4c", 0, 0.7498, 0.25]], "relaxed_in": "r²SCAN", "starting_structure": "a measured one from the Crystallography Open Database"}, "values": {"replaces": "Hf", "heat_of_solution_from_its_element_eV": 0.75, "chemical_potential_of_the_replaced_atom_for_that_heat_from_its_element_eV": -1.71, "heat_of_solution_at_saturation_eV": 1.56, "change_of_volume_Å3_per_solute_atom": -4.8, "solute_moment_μB": 2.8}, "ground_state": {"method": "r²SCAN", "program": "dft", "energy_above_hull_meV_per_atom": 10, "magnetic_order": "none"}, "notes_on_the_results": {"notes": ["Its heat of solution on Hf is 0.75 eV, counted from antiferromagnetic bcc Cr (space group Im-3m). That is for the growth of the host that favours the solute most, with a chemical potential, counted from the element at 0 K, of −1.71 eV for Hf, in equilibrium with elemental Si and solid HfSi from the Materials Project. The heat would be 1.04 eV on Si2 and 1.23 eV on Si1, in the growth that favours each. At saturation the heat on Hf is 1.56 eV, with chemical potentials, counted from the elements at 0 K, of −0.80 eV for Cr and −1.71 eV for Hf, in equilibrium with elemental Si, solid HfSi from the Materials Project and solid CrSi₂ from the Materials Project. The higher the heat at saturation, the less dissolves. r²SCAN puts the magnetic metal Cr too low in energy beside many of its compounds, so a heat that is counted from it may be some tenths of an eV too high, above all where the solute loses its moment.", "With the Cr on Hf, relaxing moves the nearest atoms: 10 Si by 0.06 Å inwards on average. The Cr ends 0.20 Å off the site, and as nearest neighbours has 10 Si at 2.61 to 3.07 Å. By the cell's stress and the host's bulk modulus, each atom of Cr would shrink the crystal by 4.8 Å³, or 30% of a mean atom's volume. The Cr has a moment of 2.81 μB. A real solute's may fluctuate or be screened, which this calculation can't show, and its size and heat depend on it. The cell has a net moment of 3.09 μB, along the solute's.", "On Si2 the Cr would change the volume by +3.1 Å³, has a moment of 3.39 μB, and has 4 Si at 2.58 Å and 4 Hf at 2.87 Å. On Si1 it would change the volume by +3.0 Å³, ends 0.76 Å off the site, has a moment of 2.75 μB, and has 6 Si at 2.60 to 2.75 Å and 4 Hf at 2.72 Å.", "No site between the atoms was calculated. Each cell was relaxed again after the Cr had been pushed 0.3 Å off its place, so that no symmetry could hold it. That gained no more than 0.02 eV. A lower form may still have been missed. Zero-point motion and the entropy of vibrations are left out."]}, "run_times": {"this_property": ["Choice of a supercell: 4 s on 16 vCPUs (AMD EPYC).", "r²SCAN single point (6 atoms, 1,620 k-points): 50 s on 4 vCPUs (Intel Xeon 6975P-C).", "r²SCAN single point, 8 runs: from 24 s (6 atoms, 1,620 k-points) to 11 min (54 atoms, 180 k-points, spin-polarised) on 16 vCPUs (AMD EPYC), summing to 36 min.", "r²SCAN relaxation in a fixed cell, 12 runs (54 atoms, 3×3×3 k-mesh): from 53 s (4 steps) to 3.6 min (spin-polarised, 6 steps) on 16 vCPUs (AMD EPYC), summing to 27 min.", "Together these used 17 vCPU-hours.", "Its runs, timed or not, include those on the perfect crystal, but not any shared ones behind its elements' energies and its competing phases."]}}